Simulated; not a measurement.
{"formula": "BPI3Br3", "space_group": "Pnma", "property": "electric field gradients and quadrupole couplings", "method": {"name": "r²SCAN+rVV10", "program": "dft", "known_error": "In our tests on 74 crystals, 83 quadrupole couplings of various elements lay typically 10% from the measured ones, and within 25% four times in five, though small ones can be far off."}, "notes": ["The gradients are for atoms at rest. Vzz is the tensor's principal value of largest size. A coupling is the size of eQVzz/h, for the isotope's tabulated quadrupole moment Q (Stone, IAEA, INDC(NDS)-0833, 2021). A site's number counts its element's sites in the structure's order.", "Spin–orbit coupling is left out, which can move the gradients at and beside I. In our tests it moved some heavy elements' by next to nothing, and Bi's in Bi₂Se₃ by over half.", "The remaining notes are on the crystal's structure and ground state.", "In a crystal of molecules, the gap in r²SCAN+rVV10 was typically 35 to 45% narrower than by G₀W₀ in our tests."], "values": {"sites": {"B": {"Vzz_1e21_V_per_m2": -0.039, "asymmetry": 0.72, "isotope": "11B", "quadrupole_coupling_size_MHz": 0.038, "highest_NQR_line_MHz": 0.021}, "P": {"Vzz_1e21_V_per_m2": -7.05, "asymmetry": 0.02}, "I1": {"Vzz_1e21_V_per_m2": 111, "asymmetry": 0.01, "isotope": "127I", "quadrupole_coupling_size_MHz": 1853, "highest_NQR_line_MHz": 556}, "I2": {"Vzz_1e21_V_per_m2": 111, "asymmetry": 0.03, "isotope": "127I", "quadrupole_coupling_size_MHz": 1844, "highest_NQR_line_MHz": 553}, "Br1": {"Vzz_1e21_V_per_m2": 48.4, "asymmetry": 0.08, "Vzz_axis": "towards a neighbouring B", "isotope": "79Br", "quadrupole_coupling_size_MHz": 361, "highest_NQR_line_MHz": 181}, "Br2": {"Vzz_1e21_V_per_m2": 49.5, "asymmetry": 0.1, "Vzz_axis": "towards a neighbouring B", "isotope": "79Br", "quadrupole_coupling_size_MHz": 370, "highest_NQR_line_MHz": 185}}}, "structure": {"cell": {"a": 12.673, "b": 11.398, "c": 7.353}, "sites": [["B", "4c", 0.101, 0.25, 0.2447], ["P", "4c", 0.1396, 0.25, 0.5104], ["I", "4c", 0.4843, 0.25, 0.8009], ["I", "8d", 0.2417, 0.0788, 0.5893], ["Br", "4c", 0.2386, 0.25, 0.1126], ["Br", "8d", 0.0186, 0.1031, 0.2087]], "relaxed_in": "r²SCAN+rVV10", "starting_structure": "a measured one from the Crystallography Open Database"}, "ground_state": {"method": "r²SCAN+rVV10", "program": "dft", "energy_above_hull_meV_per_atom": 0, "magnetic_order": "none"}, "notes_on_the_results": {"notes": ["By Löwdin's projections, Br1's p orbital along the axis of Vzz holds 1.40 electrons, and the two across it 1.90 each on average; Br2's p orbital along the axis of Vzz holds 1.40 electrons, and the two across it 1.90 each on average. These counts move charge from anions to cations, so they compare only between sites with like neighbours, and to about 0.03 electron. In our tests such counts followed large changes of a gradient, but not always those of about 10%."]}, "run_times": {"this_property": ["r²SCAN+rVV10 single point with electric field gradients (32 atoms, 54 k-points): 32 s on 16 vCPUs (Intel Xeon).", "r²SCAN+rVV10 single point (32 atoms, 54 k-points): 26 s on 16 vCPUs (AMD EPYC).", "Together these used 15 vCPU-minutes."]}}